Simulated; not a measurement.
{"series": "A free film of a compound in the phase tetragonal (P4₂/nmc) with (001) faces, 12 layers of cations thick, at its crystal's own lattice, bare", "what_changes": "the compound", "about": "These values are gathered from the members' own records, and the series may have further members that aren't given here. A pair of members is compared in the methods that have both. The methods disagree on it if two put it in opposite orders, each by more than any stated margin, and it's otherwise too close to tell if one is within that margin. Signs are counted likewise. A percentage is null where the mean size is within the margin. Agreement between methods doesn't show that they're right.", "quantities": [{"quantity": "the mean surface energy of its two faces, in J/m²", "methods_and_checks": ["Single points, in VASP unless another code is named, on r²SCAN+rVV10 structures that the learned potential PET-MAD searched, at 0 K with static nuclei. One-shot HSE06 is HSE06's energy and levels on r²SCAN+rVV10's orbitals, without self-consistency. r²SCAN+rVV10's bare surface energies, as means over Wulff shapes, against 17 measured on oxides, nearly all by calorimetry on powders: 28% off on average (our mark is 25%), and 7 are too large in size; the changes between them are 79% off (mark 50%), and 37 of 49 go the right way. This missed our marks. The measurements disagree too: monoclinic ZrO2 has 3.45 J/m² by its heat of solution (Radha et al., 2009), and 1.93 by that of adsorbing water (Drazin and Castro, 2015). r²SCAN+rVV10's shifts of the outer atoms, against 18 from diffraction on TiO2, Al2O3, MgO and ZnO: 64% off on average (our mark is 40%), and 12 are too large in size; 16 of 18 have the right sign. This missed our marks. A search with twice the effort, from another seed, found a lower form, by over 0.02 J/m², in 0 of 40 bare films that keep their phase. The largest gain was 0.00 J/m², or 0% of their mean surface energy. The records give the forms so found, but a film with no such start may have missed as much."], "members": [{"member": "HfO2", "r²SCAN+rVV10": 1.778, "r²SCAN": 1.484, "PBEsol": 1.445, "LDA": 1.755, "one-shot HSE06": 1.329}, {"member": "ZrO2", "r²SCAN+rVV10": 1.65, "r²SCAN": 1.381, "PBEsol": 1.359, "LDA": 1.678, "one-shot HSE06": 1.27}, {"member": "Hf0.5Zr0.5O2", "r²SCAN+rVV10": 1.704, "r²SCAN": 1.429, "PBEsol": 1.394, "LDA": 1.698, "one-shot HSE06": 1.299}], "agreement": {"margin": 0.02, "all methods": {"on_each_member's_sign": {"agree": 3, "disagree": 0}, "on_each_pair's_order": {"agree": 2, "disagree": 0, "too_close_to_tell": 1}}, "r²SCAN against r²SCAN+rVV10": {"on_each_member's_sign": {"agree": 3, "disagree": 0}, "on_each_pair's_order": {"agree": 3, "disagree": 0}, "mean_difference": -0.279, "mean_absolute_difference_as_percent_of_the_mean_size": 16.3, "mean_absolute_difference_in_changes_between_members_as_percent_of_their_mean_size": 19.5}, "PBEsol against r²SCAN+rVV10": {"on_each_member's_sign": {"agree": 3, "disagree": 0}, "on_each_pair's_order": {"agree": 3, "disagree": 0}, "mean_difference": -0.311, "mean_absolute_difference_as_percent_of_the_mean_size": 18.2, "mean_absolute_difference_in_changes_between_members_as_percent_of_their_mean_size": 32.8}, "LDA against r²SCAN+rVV10": {"on_each_member's_sign": {"agree": 3, "disagree": 0}, "on_each_pair's_order": {"agree": 2, "disagree": 0, "too_close_to_tell": 1}, "mean_difference": -0.000333, "mean_absolute_difference_as_percent_of_the_mean_size": 1.1, "mean_absolute_difference_in_changes_between_members_as_percent_of_their_mean_size": 39.8}, "one-shot HSE06 against r²SCAN+rVV10": {"on_each_member's_sign": {"agree": 3, "disagree": 0}, "on_each_pair's_order": {"agree": 3, "disagree": 0}, "mean_difference": -0.411, "mean_absolute_difference_as_percent_of_the_mean_size": 24.0, "mean_absolute_difference_in_changes_between_members_as_percent_of_their_mean_size": 53.9}}}, {"quantity": "the film's energy over the compound's usual crystal, in meV per cation", "methods_and_checks": ["Single points, in VASP unless another code is named, on r²SCAN+rVV10 structures that the learned potential PET-MAD searched, at 0 K with static nuclei. One-shot HSE06 is HSE06's energy and levels on r²SCAN+rVV10's orbitals, without self-consistency. r²SCAN+rVV10's bare surface energies, as means over Wulff shapes, against 17 measured on oxides, nearly all by calorimetry on powders: 28% off on average (our mark is 25%), and 7 are too large in size; the changes between them are 79% off (mark 50%), and 37 of 49 go the right way. This missed our marks. The measurements disagree too: monoclinic ZrO2 has 3.45 J/m² by its heat of solution (Radha et al., 2009), and 1.93 by that of adsorbing water (Drazin and Castro, 2015). r²SCAN+rVV10's shifts of the outer atoms, against 18 from diffraction on TiO2, Al2O3, MgO and ZnO: 64% off on average (our mark is 40%), and 12 are too large in size; 16 of 18 have the right sign. This missed our marks. A search with twice the effort, from another seed, found a lower form, by over 0.02 J/m², in 0 of 40 bare films that keep their phase. The largest gain was 0.00 J/m², or 0% of their mean surface energy. The records give the forms so found, but a film with no such start may have missed as much."], "members": [{"member": "HfO2", "r²SCAN+rVV10": 362.9, "r²SCAN": 343.8, "PBEsol": 325.9, "LDA": 346.7, "one-shot HSE06": 331.2}, {"member": "ZrO2", "r²SCAN+rVV10": 282.7, "r²SCAN": 265.5, "PBEsol": 261.3, "LDA": 280.3, "one-shot HSE06": 267.3}, {"member": "Hf0.5Zr0.5O2", "r²SCAN+rVV10": 321.8, "r²SCAN": 304.2, "PBEsol": 292.6, "LDA": 310.9, "one-shot HSE06": 298.7}], "agreement": {"margin": 3.0, "all methods": {"on_each_member's_sign": {"agree": 3, "disagree": 0}, "on_each_pair's_order": {"agree": 3, "disagree": 0}}, "r²SCAN against r²SCAN+rVV10": {"on_each_member's_sign": {"agree": 3, "disagree": 0}, "on_each_pair's_order": {"agree": 3, "disagree": 0}, "mean_difference": -18.0, "mean_absolute_difference_as_percent_of_the_mean_size": 5.6, "mean_absolute_difference_in_changes_between_members_as_percent_of_their_mean_size": 2.4}, "PBEsol against r²SCAN+rVV10": {"on_each_member's_sign": {"agree": 3, "disagree": 0}, "on_each_pair's_order": {"agree": 3, "disagree": 0}, "mean_difference": -29.2, "mean_absolute_difference_as_percent_of_the_mean_size": 9.1, "mean_absolute_difference_in_changes_between_members_as_percent_of_their_mean_size": 19.5}, "LDA against r²SCAN+rVV10": {"on_each_member's_sign": {"agree": 3, "disagree": 0}, "on_each_pair's_order": {"agree": 3, "disagree": 0}, "mean_difference": -9.83, "mean_absolute_difference_as_percent_of_the_mean_size": 3.0, "mean_absolute_difference_in_changes_between_members_as_percent_of_their_mean_size": 17.2}, "one-shot HSE06 against r²SCAN+rVV10": {"on_each_member's_sign": {"agree": 3, "disagree": 0}, "on_each_pair's_order": {"agree": 3, "disagree": 0}, "mean_difference": -23.4, "mean_absolute_difference_as_percent_of_the_mean_size": 7.3, "mean_absolute_difference_in_changes_between_members_as_percent_of_their_mean_size": 20.3}}}, {"quantity": "the film's gap, in eV", "methods_and_checks": ["Single points, in VASP unless another code is named, on r²SCAN+rVV10 structures that the learned potential PET-MAD searched, at 0 K with static nuclei. One-shot HSE06 is HSE06's energy and levels on r²SCAN+rVV10's orbitals, without self-consistency. The crystals' ionisation energies in HSE06, one-shot or self-consistent, against 9 from photoemission on oxides and GaN: 7% off on average (our mark is 10%), and 3 are too large in size; the changes between them are 71% off (mark 50%), and 24 of 27 go the right way. This missed our marks. A search with twice the effort, from another seed, found a lower form, by over 0.02 J/m², in 0 of 40 bare films that keep their phase. The largest gain was 0.00 J/m², or 0% of their mean surface energy. The records give the forms so found, but a film with no such start may have missed as much. One-shot gaps are wider than self-consistent ones by 10% in TiO2, 32% in CeO2, and within 5% of them in our other compounds that had both."], "members": [{"member": "HfO2", "r²SCAN+rVV10": 4.25, "one-shot HSE06": 5.52}, {"member": "ZrO2", "r²SCAN+rVV10": 3.91, "one-shot HSE06": 5.13}, {"member": "Hf0.5Zr0.5O2", "r²SCAN+rVV10": 4.06, "one-shot HSE06": 5.3}], "agreement": {"margin": 0.05, "one-shot HSE06 against r²SCAN+rVV10": {"on_each_member's_sign": {"agree": 3, "disagree": 0}, "on_each_pair's_order": {"agree": 3, "disagree": 0}, "mean_difference": 1.24, "mean_absolute_difference_as_percent_of_the_mean_size": 30.5, "mean_absolute_difference_in_changes_between_members_as_percent_of_their_mean_size": 14.7}}}, {"quantity": "the crystal's ionisation energy through the film's faces, as their mean, in eV", "methods_and_checks": ["Single points, in VASP unless another code is named, on r²SCAN+rVV10 structures that the learned potential PET-MAD searched, at 0 K with static nuclei. One-shot HSE06 is HSE06's energy and levels on r²SCAN+rVV10's orbitals, without self-consistency. The crystals' ionisation energies in HSE06, one-shot or self-consistent, against 9 from photoemission on oxides and GaN: 7% off on average (our mark is 10%), and 3 are too large in size; the changes between them are 71% off (mark 50%), and 24 of 27 go the right way. This missed our marks. A search with twice the effort, from another seed, found a lower form, by over 0.02 J/m², in 0 of 40 bare films that keep their phase. The largest gain was 0.00 J/m², or 0% of their mean surface energy. The records give the forms so found, but a film with no such start may have missed as much. One-shot gaps are wider than self-consistent ones by 10% in TiO2, 32% in CeO2, and within 5% of them in our other compounds that had both."], "members": [{"member": "HfO2", "r²SCAN+rVV10": 8.39, "one-shot HSE06": 9.1}, {"member": "ZrO2", "r²SCAN+rVV10": 8.17, "one-shot HSE06": 8.9}, {"member": "Hf0.5Zr0.5O2", "r²SCAN+rVV10": 8.3, "one-shot HSE06": 9.01}], "agreement": {"margin": 0.05, "one-shot HSE06 against r²SCAN+rVV10": {"on_each_member's_sign": {"agree": 3, "disagree": 0}, "on_each_pair's_order": {"agree": 3, "disagree": 0}, "mean_difference": 0.717, "mean_absolute_difference_as_percent_of_the_mean_size": 8.6, "mean_absolute_difference_in_changes_between_members_as_percent_of_their_mean_size": 9.1}}}, {"quantity": "the mean surface stress, in N/m", "methods_and_checks": ["Single points, in VASP unless another code is named, on r²SCAN+rVV10 structures that the learned potential PET-MAD searched, at 0 K with static nuclei. One-shot HSE06 is HSE06's energy and levels on r²SCAN+rVV10's orbitals, without self-consistency. It hasn't been checked against measurements. A search with twice the effort, from another seed, found a lower form, by over 0.02 J/m², in 0 of 40 bare films that keep their phase. The largest gain was 0.00 J/m², or 0% of their mean surface energy. The records give the forms so found, but a film with no such start may have missed as much."], "members": [{"member": "HfO2", "r²SCAN+rVV10": 1.82}, {"member": "ZrO2", "r²SCAN+rVV10": 2.12}, {"member": "Hf0.5Zr0.5O2", "r²SCAN+rVV10": 2.06}]}]}